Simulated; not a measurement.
{"formula": "Ca3PdAg2", "space_group": "P4/mmm", "property": "electric field gradients and quadrupole couplings", "method": {"name": "r²SCAN", "program": "our DFT code", "known_error": "In our tests on 74 crystals, 83 quadrupole couplings of various elements lay typically 10% from the measured ones, and within 25% four times in five, though small ones can be far off."}, "notes": ["The gradients are for atoms at rest. Vzz is the tensor's principal value of largest size. A coupling is the size of eQVzz/h, for the isotope's tabulated quadrupole moment Q (Stone, IAEA, INDC(NDS)-0833, 2021). A site's number counts its element's sites in the structure's order.", "The gradient at Pd is what is left of large parts that cancel. In our repeats of gradients over 0.3 × 10²¹ V/m² that passed our other checks, our DFT code's and VASP's sizes differed by over a quarter at 3 of 36 sites of Pd and 12 of 55 of Pt."], "caution": "Some of these results are doubtful; see the notes after them.", "structure": {"cell": {"a": 3.631, "c": 10.836}, "sites": [["Ca", "1a", 0, 0, 0], ["Ca", "2g", 0, 0, 0.3452], ["Pd", "1d", 0.5, 0.5, 0.5], ["Ag", "2h", 0.5, 0.5, 0.1735]], "relaxed_in": "r²SCAN", "starting_structure": "a calculated one from the Alexandria database"}, "values": {"sites": {"Ca1": {"Vzz_1e21_V_per_m2": -0.67, "asymmetry": 0.0, "Vzz_axis": "along c", "isotope": "43Ca", "quadrupole_coupling_size_MHz": 0.656, "highest_NQR_line_MHz": 0.141}, "Ca2": {"Vzz_1e21_V_per_m2": 0.57, "asymmetry": 0.0, "Vzz_axis": "along c (towards a neighbouring Ca)", "isotope": "43Ca", "quadrupole_coupling_size_MHz": 0.563, "highest_NQR_line_MHz": 0.121}, "Pd": {"Vzz_1e21_V_per_m2": -1.22, "asymmetry": 0.0, "isotope": "105Pd", "quadrupole_coupling_size_MHz": 19.5, "highest_NQR_line_MHz": 5.86}, "Ag": {"Vzz_1e21_V_per_m2": 0.86, "asymmetry": 0.0}}}, "ground_state": {"method": "r²SCAN", "program": "our DFT code", "energy_above_hull_meV_per_atom": 27, "magnetic_order": "none"}, "notes_on_the_results": {"notes": ["At Ca1, a coarser mesh of k-points changes the gradient by 7%.", "At Pd and Ag, a coarser mesh of k-points may change the gradient by up to a quarter, or by 0.04 × 10²¹ V/m² where it is small."]}, "run_times": {"this_property": ["Our DFT code, r²SCAN single point with electric field gradients (6 atoms, 2,890 k-points): 9 s on 16 vCPUs (AMD EPYC).", "Our DFT code, r²SCAN single point with electric field gradients (6 atoms, 1,296 k-points): 23 s on 4 vCPUs (AMD EPYC).", "Together these used 3.9 vCPU-minutes."]}}